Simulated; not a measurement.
{"material": "amorphous Ta₇₅Ga₂₅ oxide", "family": "optical oxide films and glasses", "design": {"base": "Ta", "second": "Ga", "second_percent": 25, "third": null, "third_percent": 0, "fourth": null, "fourth_percent": 0}, "nominal_atomic_percent": {"Ga": 7.69, "O": 69.23, "Ta": 23.08}, "method": "One cell of this glass, which learned potentials quenched from the melt and DFT then relaxed. One cell's values scatter about the glass's. Springs kept the hot anions from pairing. So fast a quench leaves more disorder than a real glass has, and the composition may really crystallise or unmix. VASP then calculated the cells in r²SCAN+rVV10 at one k-point, without spin. A cell counts as relaxed if no force is over 0.15 eV/Å. A learned potential proposes how the ions follow a strain or a field, and directions in which it slides are pinned. That can leave one cell's modulus a fifth too high. The moduli are Voigt's averages, an upper bound. Neighbours are counted within 1.32 times the cation's usual distance to its three nearest anions, and their means are over the cations. The mean bond length averages each kind of bond's median. The formation energy is from the elements' crystals and molecules, whose runs had their own cutoff and k-meshes, with no correction. The electrons' responses are plain r²SCAN's. The spectrum is of independent electrons on a finer mesh, with the empty bands raised by HSE06's shift. Tauc's line is fitted where α is 30,000 to 200,000 per cm, and no gap is given where it ends well below the cells' lowest transitions. The index is at 633 nm, from ε∞ in a finite field, with that spectrum's dispersion.", "check_against_measurements": {"summary": "Against measurements on dense films and bulk glasses of oxides and oxynitrides, this method's mean error, and its root-mean-square error in a change, were: density 1% low and 5% (45 cases); Young's modulus 18% low and 21% (29 cases); index 1% high and 3% (34 cases); dielectric constant κ 3% low and 37% (76 cases); Tauc gap 13% low and 23% (31 cases, and 1 with no value). Over amorphous materials of all sorts, they were 1% high and 2% for 50 bond lengths, and 1% high and 13% for 53 coordination numbers. No formation energy or thermal conductivity was compared.", "properties": {"density": {"bar": "met", "least_change_taken_as_resolved": "12%"}, "Young's modulus": {"bar": "missed, with an error in a change of 21% (23% among films), against a bar of 11% and 64% for predicting no change", "least_change_taken_as_resolved": "26%"}, "refractive index": {"bar": "missed, with an error in a change of 4.1% among films, against a bar of 3.5% and 19% for predicting no change", "least_change_taken_as_resolved": "7%"}, "dielectric constant κ": {"bar": "missed, with an error in a change of 37% (45% among films), against a bar of 15% and 90% for predicting no change", "least_change_taken_as_resolved": "57%"}, "Tauc gap": {"bar": "missed, with an error in a change of 23%, against a bar of 9% and 39% for predicting no change", "least_change_taken_as_resolved": "26%"}, "mean bond length": {"bar": "missed, with an error in a change of 2.7% among films, against a bar of 2% and 22% for predicting no change", "least_change_taken_as_resolved": "4%"}, "mean coordination number": {"bar": "missed, with an error in a change of 13% (15% among films), against a bar of 10% and 69% for predicting no change", "least_change_taken_as_resolved": "17%"}}}, "atoms_in_the_cell": {"Ga": 8, "O": 72, "Ta": 24}, "density_g_per_cm3": 7.421, "youngs_modulus_gpa": 85.169, "mean_coordination": 5.531, "mean_bond_length_angstrom": 1.965, "formation_energy_ev_per_atom": -2.791, "bulk_modulus_gpa": 59.043, "shear_modulus_gpa": 33.808, "failures": [], "structure_from_the_learned_potential": {"cubic_cell_side_angstrom": 11.276, "positions_angstrom": {"Ga": [[2.285, 4.582, 0.945], [2.889, 1.712, 5.602], [5.535, 4.312, 10.671], [11.151, 6.757, 0.559], [4.943, 6.843, 6.627], [2.923, 4.9, 6.228], [2.988, 7.563, 0.408], [0.352, 10.543, 3.79]], "O": [[9.087, 6.831, 9.534], [8.409, 1.287, 5.917], [3.327, 1.891, 3.815], [3.838, 10.531, 9.152], [9.685, 2.12, 3.967], [10.196, 3.518, 5.972], [9.577, 1.397, 7.968], [7.433, 2.133, 2.657], [2.064, 10.117, 4.081], [2.399, 1.793, 9.003], [3.734, 4.603, 11.047], [4.617, 9.941, 4.717], [1.564, 6.383, 0.959], [5.185, 8.624, 10.727], [10.123, 5.79, 4.81], [6.109, 0.878, 4.173], [10.265, 5.226, 0.196], [6.718, 10.467, 9.698], [6.081, 7.698, 5.528], [3.479, 7.629, 3.676], [9.681, 9.759, 8.665], [10.995, 8.505, 5.061], [6.919, 4.219, 0.652], [7.477, 1.559, 9.618], [5.53, 5.253, 7.263], [4.051, 11.251, 2.278], [1.335, 4.125, 10.54], [4.388, 7.935, 8.096], [0.69, 6.645, 7.751], [5.552, 8.892, 2.5], [0.413, 0.527, 7.472], [8.814, 11.096, 2.432], [9.518, 6.705, 6.943], [6.495, 5.671, 9.852], [5.926, 10.197, 7.206], [6.165, 0.833, 0.913], [2.899, 4.888, 2.676], [10.98, 4.198, 8.298], [8.782, 4.509, 2.806], [3.064, 0.331, 6.687], [8.776, 8.047, 3.276], [0.688, 0.794, 2.703], [8.425, 8.759, 6.307], [5.932, 1.847, 6.903], [1.845, 9.328, 7.742], [2.737, 4.724, 8.138], [3.783, 3.186, 6.265], [9.372, 11.216, 10.898], [7.65, 10.277, 4.502], [10.098, 8.16, 0.507], [6.126, 5.77, 2.936], [7.605, 6.86, 0.839], [3.069, 6.772, 6.474], [7.536, 9.557, 0.721], [0.882, 10.847, 9.778], [8.809, 3.97, 9.981], [6.708, 3.797, 4.656], [4.868, 3.135, 9.427], [4.412, 5.216, 4.975], [4.517, 6.776, 1.192], [5.117, 3.212, 2.317], [10.407, 11.192, 5.024], [2.46, 7.507, 9.944], [10.941, 9.532, 2.477], [0.396, 3.824, 3.048], [10.831, 1.96, 10.239], [1.178, 4.905, 5.717], [2.768, 9.021, 1.421], [2.188, 2.706, 1.271], [1.033, 1.983, 5.25], [7.555, 3.697, 7.342], [7.012, 8.197, 8.536]], "Ta": [[10.71, 3.777, 10.087], [3.503, 9.549, 3.078], [7.629, 1.933, 7.712], [10.579, 1.427, 6.111], [5.282, 1.344, 2.574], [10.499, 0.184, 9.34], [5.753, 3.718, 6.24], [2.253, 11.222, 8.303], [7.473, 0.181, 11.001], [10.968, 5.314, 6.745], [9.252, 9.226, 1.867], [10.099, 3.962, 4.0], [9.464, 7.693, 5.063], [2.292, 7.597, 8.099], [5.332, 9.403, 8.914], [6.11, 8.068, 0.985], [6.888, 4.054, 2.604], [8.142, 0.797, 3.93], [6.217, 9.568, 5.474], [4.233, 6.022, 3.232], [8.138, 5.66, 10.666], [8.773, 8.179, 8.154], [3.009, 3.511, 9.46], [1.635, 2.289, 2.953]]}}, "structure_relaxed_by_dft": {"cubic_cell_side_angstrom": 11.064, "positions_angstrom": {"Ga": [[2.28, 4.282, 0.757], [2.809, 1.832, 5.747], [5.563, 4.128, 10.377], [0.403, 6.69, 10.92], [4.851, 7.0, 6.443], [2.728, 4.997, 6.048], [3.121, 7.381, 0.279], [0.299, 10.169, 3.799]], "O": [[9.002, 6.548, 9.094], [8.193, 1.124, 5.948], [3.47, 2.0, 4.0], [3.551, 10.221, 9.081], [9.507, 2.107, 3.908], [9.821, 3.56, 5.802], [9.449, 1.702, 7.908], [7.147, 2.114, 3.145], [1.953, 9.546, 4.101], [2.333, 1.849, 8.616], [3.749, 4.24, 10.665], [4.469, 9.419, 4.884], [1.761, 6.097, 0.904], [4.91, 8.088, 10.664], [9.751, 5.806, 4.518], [6.157, 0.299, 4.262], [10.323, 5.208, 10.915], [5.786, 10.531, 10.205], [6.213, 7.669, 5.438], [3.422, 7.157, 3.548], [9.675, 9.575, 8.484], [10.504, 8.571, 4.814], [6.812, 4.057, 0.689], [7.492, 1.121, 9.467], [5.446, 5.437, 7.166], [4.068, 10.965, 2.589], [1.416, 3.924, 10.109], [4.186, 7.814, 8.061], [0.423, 6.743, 7.42], [5.472, 8.553, 2.52], [0.274, 0.46, 7.31], [8.286, 11.058, 2.045], [9.03, 6.76, 6.547], [6.424, 5.64, 9.729], [5.811, 10.091, 7.273], [6.006, 1.112, 1.144], [2.731, 4.43, 2.638], [10.75, 4.244, 7.995], [8.753, 4.316, 2.47], [3.028, 0.261, 6.523], [8.754, 7.858, 2.816], [0.972, 0.729, 2.994], [8.098, 8.957, 6.386], [5.783, 1.912, 6.599], [1.687, 9.145, 7.505], [2.594, 5.19, 8.017], [3.519, 3.313, 6.651], [9.175, 10.615, 10.809], [7.845, 9.671, 4.25], [10.241, 7.98, 0.122], [6.143, 5.86, 2.793], [7.783, 6.715, 0.79], [2.993, 6.868, 6.138], [7.257, 9.202, 0.66], [0.831, 10.723, 9.672], [8.626, 3.738, 9.864], [6.766, 4.108, 4.708], [4.99, 3.18, 8.879], [4.302, 4.862, 4.887], [4.443, 6.282, 1.155], [5.053, 3.323, 2.524], [10.057, 0.008, 4.822], [1.92, 7.388, 9.813], [10.621, 9.683, 2.214], [0.396, 3.63, 2.776], [10.567, 1.865, 10.314], [0.99, 4.972, 5.443], [2.801, 8.749, 1.432], [2.304, 2.374, 1.135], [0.99, 2.134, 5.332], [7.39, 3.649, 7.376], [6.988, 8.364, 8.832]], "Ta": [[10.548, 3.644, 9.75], [3.462, 9.154, 3.139], [7.404, 1.83, 7.627], [10.319, 1.529, 6.027], [5.198, 1.352, 2.878], [10.22, 0.246, 9.28], [5.699, 3.86, 6.226], [2.122, 10.972, 8.122], [7.234, 0.089, 0.102], [10.506, 5.391, 6.45], [9.228, 8.972, 1.319], [9.983, 3.972, 3.819], [8.888, 7.886, 4.761], [2.133, 7.409, 7.864], [5.195, 9.242, 8.97], [6.044, 7.546, 1.14], [6.856, 4.054, 2.644], [8.205, 0.572, 3.843], [6.196, 9.623, 5.461], [4.141, 5.565, 3.069], [8.138, 5.517, 10.401], [8.621, 8.133, 8.021], [3.08, 3.545, 8.88], [1.819, 2.297, 2.887]]}}, "run_times": ["melt and quench on the learned potential PET-MAD-S 1.6 (with VASP's single points, to correct its pressure), 6 runs (104 atoms): 10,879 to 11,952 s each on 4 vCPUs (AMD EPYC).", "r²SCAN+rVV10 relaxation in VASP, 6 runs (104 atoms): 1,094 to 8,450 s each on 16 vCPUs (AMD EPYC, Intel Xeon).", "r²SCAN response to a field in VASP, 4 runs (104 atoms): 1,644 to 2,389 s each on 16 vCPUs (AMD EPYC, Intel Xeon).", "r²SCAN+rVV10 force constants in VASP, 4 runs (104 atoms): 1,103 to 1,716 s each on 16 vCPUs (AMD EPYC).", "r²SCAN+rVV10 elastic constants in VASP, 6 runs (104 atoms): 1,791 to 3,433 s each on 16 vCPUs (AMD EPYC, Intel Xeon).", "HSE06 levels in VASP, 4 runs (104 atoms): 375 to 456 s each on 16 vCPUs (AMD EPYC, Intel Xeon).", "r²SCAN optical spectrum in VASP, 4 runs (104 atoms): 684 to 1,436 s each on 16 vCPUs (AMD EPYC)."]}